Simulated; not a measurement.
{"formula": "ZnMnSnS4", "space_group": "Imma", "property": "magnetic moments under pressure", "method": {"name": "r²SCAN, from cells of slightly less and more volume with the shape and atoms relaxed, at 0 K", "program": "dft", "known_error": "In our tests of r²SCAN on three strongly magnetic metals, the net moment's fall with pressure was within 12% of the measured one in two of them, but three times too small in YFe₂, and in 29 crystals whose d ln m/d ln V was 1 or more, another meta-GGA found no magnetic order in half, and typically differed by a factor of two in the rest."}, "notes": ["The values leave out spin–orbit coupling.", "The remaining notes are on the crystal's structure and ground state.", "r²SCAN can give a metal moments that are too large, or that the real one lacks, and can choose the wrong order."], "caution": "The crystal's structure or ground state is in some doubt; see the notes after the results.", "values": {"log_moment_slope_with_log_volume": 0.18, "hydrostatic_bulk_modulus_GPa": 73.9}, "structure": {"cell": {"a": 7.331, "b": 7.509, "c": 10.415}, "sites": [["Zn", "4e", 0, 0.25, 0.6458], ["Mn", "4c", 0.25, 0.25, 0.25], ["Sn", "4a", 0, 0, 0], ["S", "8h", 0, 0.0158, 0.2421], ["S", "8i", 0.2454, 0.25, 0.0031]], "relaxed_in": "r²SCAN", "starting_structure": "a calculated one from the Alexandria database"}, "ground_state": {"method": "r²SCAN", "program": "dft", "energy_above_hull_meV_per_atom": 41, "magnetic_order": "antiferromagnetic"}, "notes_on_the_results": {"notes": ["With 2% less and more volume (steps of 0.02 in ln V), and the shape and atoms relaxed, in the same magnetic order, the pressure changes by +1.54 and −1.42 GPa, which is a bulk modulus of 73.9 GPa. Each 1% of volume changes a by 0.42%, b by 0.29% and c by 0.29%.", "The integral of the spin density's size, which is 0.68 μB per atom, changes by −0.38% when squeezed and by +0.34% when stretched, so d ln m/d ln V is 0.18.", "The remaining notes are on the crystal's structure and ground state.", "The ground state's bands, in r²SCAN, touch or overlap only slightly, and that functional can close a real gap."]}, "run_times": {"this_property": ["r²SCAN relaxation in a fixed cell, 8 runs (28 atoms, 150 k-points, spin-polarised): from 42 s (2 steps) to 2.4 min (4 steps) on 16 vCPUs, summing to 8.9 min."]}}